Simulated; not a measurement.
{"formula": "C26H32N2O2", "space_group": "P1", "property": "effective masses", "method": {"name": "r²SCAN+rVV10 without spin–orbit coupling or phonons, as the bare bands' conductivity masses, averaged over each edge's carriers at 300 K", "program": "The DFT code and BoltzTraP2 26.3.1"}, "notes": ["A carrier's mass is the harmonic mean over directions.", "The distance to the next band is the least at one k-point, among the states within 0.1 eV of the edge.", "A density-of-states mass gives the effective density of states at 300 K, and can lie under the conductivity mass where a band isn't parabolic.", "Values are capped at 50 mₑ. A heavier mass is only rough, and the interpolation's noise can make it far too light.", "Coordinates of k are in the reciprocal axes of the conventional cell.", "The remaining notes are on the crystal's structure and ground state.", "In a crystal of molecules, the gap in r²SCAN+rVV10 was typically 35 to 45% narrower than by G₀W₀ in our tests."], "caution": "The crystal's structure or ground state is in some doubt; see the notes after the results.", "values": {"electron_mass_mₑ": 4.8, "electron_masses_by_direction_mₑ": {"at 2° from [1−10]": 2.1, "at 22° from [110]": 6.5, "normal to the ab plane": "over 50"}, "electron_density_of_states_mass_mₑ": 5.8, "effective_density_of_conduction_states_at_300_K_per_cm3": 3.5e+20, "conduction_bottom_at": "zone-boundary point k = (0, 0.5, 0)", "distance_to_the_next_conduction_band_eV": 0.75, "hole_mass_mₑ": "over 50", "hole_masses_by_direction_mₑ": {"at 15° from [110]": "over 50", "at 9° from [1−10]": "over 50", "at 5° from the normal to the ab plane": "over 50"}, "hole_density_of_states_mass_mₑ": 21, "effective_density_of_valence_states_at_300_K_per_cm3": 2.5e+21, "valence_top_at": "zone-boundary point k = (0.5, 0.5, 0.5)", "distance_to_the_next_valence_band_eV": 1.04}, "structure": {"cell": {"a": 6.195, "b": 9.461, "c": 10.017, "alpha": 67.52, "beta": 86.14, "gamma": 83.86}, "sites": [["C", "1a", 0, 0, 0], ["C", "1a", -0.0468, 0.9475, 0.5575], ["C", "1a", 0.0287, 0.6672, 0.4465], ["C", "1a", 0.173, 0.6838, 0.9741], ["C", "1a", 0.1333, 0.8185, 0.3934], ["C", "1a", 0.2201, 0.5691, 0.9194], ["C", "1a", 0.1632, 0.872, 0.5165], ["C", "1a", 0.2852, 0.1541, 0.8764], ["C", "1a", 0.3443, 0.8004, 0.3137], ["C", "1a", 0.4113, 0.1317, 0.642], ["C", "1a", 0.3708, 0.372, 0.2705], ["C", "1a", 0.4787, 0.1525, 0.7763], ["C", "1a", 0.4273, 0.2509, 0.2257], ["C", "1a", 0.5875, 0.301, 0.7404], ["C", "1a", 0.6176, 0.9607, 0.1733], ["C", "1a", 0.645, 0.2192, 0.1899], ["C", "1a", 0.7027, 0.8497, 0.1199], ["C", "1a", 0.7223, 0.0963, 0.1375], ["C", "1a", 0.7184, 0.4325, 0.2505], ["C", "1a", 0.8012, 0.3045, 0.6553], ["C", "1a", 0.8071, 0.6985, 0.9074], ["C", "1a", 0.792, 0.3146, 0.2049], ["C", "1a", 0.8716, 0.5853, 0.8534], ["C", "1a", 0.8911, 0.867, 0.0326], ["C", "1a", 0.9118, 0.1125, 0.0502], ["C", "1a", 0.9599, 0.7503, 0.9707], ["H", "1a", -0.0126, 0.219, 0.017], ["H", "1a", -0.0282, 0.9741, 0.6527], ["H", "1a", 0.0028, 0.6325, 0.3569], ["H", "1a", 0.0275, 0.9068, 0.3142], ["H", "1a", 0.1322, 0.5759, 0.5242], ["H", "1a", 0.1691, 0.2526, 0.8233], ["H", "1a", 0.2992, 0.7182, 0.0219], ["H", "1a", 0.2021, 0.3967, 0.2984], ["H", "1a", 0.2255, 0.7735, 0.6104], ["H", "1a", 0.3375, 0.0239, 0.6716], ["H", "1a", 0.2922, 0.2253, 0.5826], ["H", "1a", 0.2866, 0.9542, 0.4837], ["H", "1a", 0.312, 0.7663, 0.2247], ["H", "1a", 0.3364, 0.1637, 0.9751], ["H", "1a", 0.3842, 0.5135, 0.925], ["H", "1a", 0.3036, 0.1821, 0.2186], ["H", "1a", 0.4611, 0.712, 0.3837], ["H", "1a", 0.4744, 0.3993, 0.6806], ["H", "1a", 0.5498, 0.1305, 0.5691], ["H", "1a", 0.5953, 0.0561, 0.835], ["H", "1a", 0.6171, 0.3127, 0.8423], ["H", "1a", 0.6227, 0.7454, 0.1477], ["H", "1a", 0.6404, 0.749, 0.8975], ["H", "1a", 0.7546, 0.5457, 0.8023], ["H", "1a", 0.7755, 0.3166, 0.5446], ["H", "1a", 0.8906, 0.3997, 0.6503], ["H", "1a", 0.9045, 0.1983, 0.7061], ["H", "1a", 0.833, 0.5065, 0.2615], ["H", "1a", 0.8196, 0.874, 0.5813], ["H", "1a", 0.8712, 0.6761, 0.4999], ["H", "1a", 0.9038, 0.055, 0.4687], ["H", "1a", 0.9637, 0.2973, 0.1818], ["O", "1a", 0.1826, 0.0142, 0.915], ["O", "1a", 0.4359, 0.9452, 0.2585], ["N", "1a", 0.0741, 0.5189, 0.8595], ["N", "1a", 0.5108, 0.4637, 0.2831]], "relaxed_in": "r²SCAN+rVV10", "starting_structure": "a measured one from the Crystallography Open Database"}, "ground_state": {"method": "r²SCAN+rVV10", "program": "dft", "energy_above_hull_meV_per_atom": 152, "magnetic_order": "none"}, "notes_on_the_results": {"notes": ["The conduction band comes within 0.02 eV of its bottom at the zone-boundary point k = (0, 0.5, 0.5) too.", "Electrons, whose edge lies at the zone-boundary point k = (0, 0.5, 0): 2.14 mₑ at 2° from [1−10], 6.47 at 22° from [110] and 2700 normal to the ab plane, with a harmonic mean of 4.82. Their band comes within 0.02 eV of that edge at the zone-boundary point k = (0, 0.5, 0.5), where the gap counts as direct. Their density-of-states mass, with all bands and valleys, is 5.84 mₑ. At the edge's own wavevector, the next band lies 0.92 eV higher. Among the states within 0.1 eV of the edge, that vertical distance falls to about 0.75 eV.", "The valence band comes within 0.02 eV of its top at the zone-boundary point k = (0, 0.5, 0.5) too.", "Holes, whose edge lies at the zone-boundary point k = (0.5, 0.5, 0.5): 97 mₑ at 15° from [110], 290 at 9° from [1−10] and 1700 at 5° from the normal to the ab plane, with a harmonic mean of 210. Their band comes within 0.02 eV of that edge at the zone-boundary point k = (0, 0.5, 0.5), where the gap counts as direct. Their density-of-states mass, with all bands and valleys, is 21.4 mₑ. At the edge's own wavevector, the next band lies 1.09 eV lower. Among the states within 0.1 eV of the edge, that vertical distance falls to about 1.04 eV.", "The remaining notes are on the crystal's structure and ground state.", "The crystal's relaxation moved far from the starting structure.", "Its volume ends 7% smaller than in the measured structure from which it began. The calculation leaves out thermal and zero-point expansion."], "on_the_method": {"known_error": "We have no test on crystals of molecules or on bands as narrow as its electrons' and holes', whose masses depend strongly on the functional, and whose real carriers often hop as small polarons."}}, "run_times": {"this_property": ["r²SCAN+rVV10 single point with band energies, 6 runs (62 atoms, 24 k-points): from 8 s (bands at 1 k-point) to 1.8 min (bands at 320 k-points) on 16 vCPUs, summing to 4.9 min.", "BoltzTraP2, band interpolation and Boltzmann transport (62 atoms, 2 bands, 316 irreducible k-points): 5 s on 4 vCPUs (AMD EPYC).", "Together these used 79 vCPU-minutes."]}}